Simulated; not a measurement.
{"formula": "FeB", "space_group": "Cmcm", "property": "surface energy and work function", "of": {"face": "(0 0 1)", "termination": "half a plane of FeB, with FeB at 1.46 Å beneath it as cut"}, "method": {"name": "r²SCAN on a slab", "program": "dft", "known_error": "In our r²SCAN tests on four faces of Fe and Ni, work functions were 0.25 to 1.0 eV too low, and Fe's mean surface energy matched measurement; other magnets' are untested."}, "notes": ["The slab was started in the crystal's magnetic order, and no other was tried at the face.", "The surface stress is rough: in our test on one face of a metal, it went from 0.8 to 1.9 N/m with the mesh and the thickness.", "The moments are sizes, for each element's outermost atoms, however deep those lie. Each is within a sphere whose radius is about 0.4 of its atom's shortest bond, so a change in that bond at the face changes the value by that alone.", "The cut leaves half of one plane on each side, and a face that ends in a whole plane can have very different values.", "The cut breaks 54.4 Fe–Fe (2.60 to 2.92 Å), 45.3 Fe–B (2.15 to 2.17 Å) and 9.1 B–B (1.78 Å) bonds per nm², for the two new faces together.", "The slab is bare and stoichiometric. A learned potential (PET-OMat) chose its cut and starting positions, from which r²SCAN relaxed it. A reconstruction may have been missed, and no other thickness was tried.", "The remaining notes are on the crystal's structure and ground state.", "r²SCAN can give a metal moments that are too large, or that the real one lacks, and can choose the wrong order."], "values": {"surface_energy_J_per_m2": 3.02, "work_function_eV": 4.69, "tensile_surface_stress_averaged_over_directions_N_per_m": 2.5, "outer_atoms_move_out_from_slab_middle_A": {"Fe": -0.24, "B": -0.18}, "moment_within_spheres_of_topmost_atoms_μB": {"Fe": 2.44}, "their_moment_within_spheres_in_the_crystal_μB": {"Fe": 1.99}}, "measured": ["Measured on FeB (Pnma): work function 3.6 eV."], "structure": {"cell": {"a": 2.905, "b": 7.593, "c": 2.922}, "sites": [["Fe", "4c", 0, 0.1457, 0.25], ["B", "4c", 0, 0.4336, 0.25]], "relaxed_in": "r²SCAN", "starting_structure": "a calculated one from the Materials Project", "slab": {"atoms": 32, "thickness_A": 11.7, "surface_cell": {"a": 4.06, "b": 5.78, "gamma": 110.1}}}, "ground_state": {"method": "r²SCAN", "program": "dft", "energy_above_hull_meV_per_atom": 0, "magnetic_order": "ferromagnetic"}, "notes_on_the_results": {"notes": ["Another cut of this face gives 3.18 J/m²."]}, "run_times": {"this_property": ["The learned potential PET-OMat, screening and relaxations of candidate slabs, 3 runs (at most 96 atoms): from 19 s (1 face) to 68 s (12 faces) on 16 vCPUs, summing to 1.8 min.", "r²SCAN relaxation in a fixed cell, 4 runs (spin-polarised, cell with vacuum): from 55 s (16 atoms, 169 k-points, 5 steps) to 13 min (32 atoms, 63 k-points, 6 steps) on 16 vCPUs, summing to 20 min.", "r²SCAN single point, 8 runs (spin-polarised): from 14 s (4 atoms, 8,303 k-points) to 9.3 min (32 atoms, 140 k-points, cell with vacuum) on 16 vCPUs, summing to 18 min.", "Together these used 11 vCPU-hours.", "These runs were for 4 cuts of its faces together."]}}